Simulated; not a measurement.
{"formula": "Gd2AlGe6", "space_group": "C2/m", "property": "Bader charges", "method": {"name": "r²SCAN, with Bader's analysis of the density", "program": "our DFT code", "known_error": "In our tests on over 100 crystals, our DFT code's and VASP's mean charges of an element differed by 0.01 e in the median, and by about 0.3 e at most, in perchlorates, where our DFT code's match a calculation with all the electrons."}, "notes": ["Sites are numbered by element in the order of the structure's list, and are given only where an element's atoms differ by 0.05 e or more.", "A Bader charge is not an oxidation state: in a salt it's usually smaller, and in an alloy it also counts how the atoms share the space.", "Our own script averages the atoms' charges, and gives any maximum of the density on a bond between two like atoms of a non-metal or metalloid to those atoms.", "Electrons between the atoms, as in an electride, count as an atom's unless the density has a maximum there.", "The remaining notes are on the crystal's structure and ground state.", "r²SCAN can choose the wrong magnetic order in a metal."], "structure": {"cell": {"a": 8.307, "b": 8.594, "c": 10.537, "beta": 101.85}, "sites": [["Gd", "8j", 0.0883, 0.2473, 0.3377], ["Al", "4i", 0.1981, 0, 0.8012], ["Ge", "4i", 0.0703, 0, 0.1163], ["Ge", "4i", 0.1471, 0, 0.5597], ["Ge", "4i", 0.3643, 0, 0.4145], ["Ge", "4i", 0.4912, 0, 0.1168], ["Ge", "8j", 0.2185, 0.2869, 0.8836]], "relaxed_in": "r²SCAN", "starting_structure": "a calculated one from the Materials Project"}, "values": {"mean_charges_e": {"Gd": 1.5, "Al": 1.71, "Ge": -0.78}, "charges_of_unlike_sites_e": {"Ge1": -0.63, "Ge2": -1.39, "Ge3": -0.87, "Ge4": -0.63, "Ge5": -0.59}, "mean_basin_volumes_Å3": {"Gd": 18.4, "Al": 8.2, "Ge": 23.2}}, "ground_state": {"method": "r²SCAN", "program": "our DFT code", "energy_above_hull_meV_per_atom": 30, "magnetic_order": "antiferromagnetic"}, "run_times": {"this_property": ["Our DFT code, r²SCAN single point with Bader charges (36 atoms, 120 k-points, spin-polarised): 2.4 min on 16 vCPUs (AMD EPYC)."]}}